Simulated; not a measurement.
{"formula": "Ba8Rh3S", "space_group": "R-3m", "property": "plasma frequency and Fermi velocity", "method": {"name": "r²SCAN+rVV10", "program": "The DFT code and BoltzTraP2 26.3.1", "known_error": "In our tests on 28 metals, its plasma frequencies missed the measured ones by 13% in the median and were mostly too high, most of all in the magnets Fe and FeSn, at 1.7 and 2.6 times the measured."}, "notes": ["BoltzTraP2 interpolated the bands from 49 irreducible k-points. The sums over the Fermi surface are at 300 K, without spin–orbit coupling. The plasma frequency is Drude's, unscreened. All electrons are taken to have one mean free path λ, which isn't calculated. Correlations that make electrons heavier are left out.", "These are the figures of the magnetic order that is given, and can change much with that order.", "The remaining notes are on the crystal's structure and ground state.", "r²SCAN+rVV10 can give a metal moments that are too large, or that the real one lacks, and can choose the wrong order."], "structure": {"cell": {"a": 9.02, "c": 21.919}, "sites": [["Ba", "6c", 0, 0, 0.2443], ["Ba", "18h", 0.1616, 0.8384, 0.0938], ["Rh", "9d", 0.5, 0, 0.5], ["S", "3b", 0, 0, 0.5]], "relaxed_in": "r²SCAN+rVV10", "starting_structure": "a calculated one from the Alexandria database"}, "values": {"plasma_frequency_eV": 1.69, "rms_fermi_velocity_1e5_m_per_s": 3.05, "resistivity_times_mean_free_path_1e-16_ohm_m2": 55.0, "lowest_plasma_frequency_eV": 1.52, "highest_plasma_frequency_eV": 1.78, "resistivity_times_mean_free_path_along_best_axis_1e-16_ohm_m2": 52.9, "resistivity_times_mean_free_path_along_worst_axis_1e-16_ohm_m2": 59.9, "spin_polarisation_of_current_percent": 15}, "ground_state": {"method": "r²SCAN+rVV10", "program": "dft", "energy_above_hull_meV_per_atom": 39, "magnetic_order": "ferromagnetic", "kind_of_order_is_decided_in_this_method": false}, "notes_on_the_results": {"notes": ["The plasma frequency is 1.78 eV in the ab plane and 1.52 along c, with a root mean square of 1.69.", "The resistivity times λ is 52.9 × 10⁻¹⁶ Ω m² in the ab plane and 59.9 along c, with a harmonic mean of 55.0.", "The mean plasma frequency is 1.29 eV for the majority spin and 1.10 eV for the minority spin, which add in squares. In these sums the two spins have 0.23 and 0.28 states per eV and atom, with root-mean-square velocities of 3.42 and 2.69 × 10⁵ m/s. With one relaxation time, the current's spin polarisation is 15%, in favour of the majority spin."]}, "run_times": {"this_property": ["r²SCAN+rVV10 single point with band energies, 3 runs (12 atoms, 6×6×6 k-mesh, spin-polarised): from 28 s (bands at 26 k-points) to 94 s (bands at 320 k-points) on 16 vCPUs (AMD EPYC), summing to 2.7 min.", "BoltzTraP2, band interpolation and Boltzmann transport, 2 runs (12 atoms, 10 bands): 3 s (26 irreducible k-points) and 3 s (49 irreducible k-points) on 4 vCPUs (AMD EPYC).", "Together these used 43 vCPU-minutes."]}}